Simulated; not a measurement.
{"formula": "Y6SbAs3Se2", "space_group": "C2/m", "property": "plasma frequency and Fermi velocity", "method": {"name": "r²SCAN+rVV10", "program": "The DFT code and BoltzTraP2 26.3.1", "known_error": "In our tests on 28 metals, its plasma frequencies missed the measured ones by 13% in the median and were mostly too high, most of all in the magnets Fe and FeSn, at 1.7 and 2.6 times the measured."}, "notes": ["BoltzTraP2 interpolated the bands from 1453 irreducible k-points. The sums over the Fermi surface are at 300 K, without spin–orbit coupling. The plasma frequency is Drude's, unscreened. All electrons are taken to have one mean free path λ, which isn't calculated. Correlations that make electrons heavier are left out."], "structure": {"cell": {"a": 18.053, "b": 4.129, "c": 8.301, "beta": 103.65}, "sites": [["Y", "4i", 0.1642, 0, 0.5903], ["Y", "4i", 0.1713, 0, 0.0774], ["Y", "4i", 0.4981, 0, 0.2614], ["Sb", "2a", 0, 0, 0], ["As", "2c", 0, 0, 0.5], ["As", "4i", 0.3333, 0, 0.1686], ["Se", "4i", 0.3315, 0, 0.6636]], "relaxed_in": "r²SCAN+rVV10", "starting_structure": "a calculated one from the Alexandria database"}, "values": {"plasma_frequency_eV": 4.04, "rms_fermi_velocity_1e5_m_per_s": 7.62, "resistivity_times_mean_free_path_1e-16_ohm_m2": 23.5, "lowest_plasma_frequency_eV": 3.87, "highest_plasma_frequency_eV": 4.16, "resistivity_times_mean_free_path_along_best_axis_1e-16_ohm_m2": 22.1, "resistivity_times_mean_free_path_along_worst_axis_1e-16_ohm_m2": 25.3}, "ground_state": {"method": "r²SCAN+rVV10", "program": "dft", "energy_above_hull_meV_per_atom": 15, "magnetic_order": "none"}, "notes_on_the_results": {"notes": ["The plasma frequency is 4.16 eV along b, 4.09 at 28° from [101] and 3.87 at 13° from [10−1], with a root mean square of 4.04. On their own k-mesh, these sums have 0.27 states per eV and atom at the Fermi level.", "The resistivity times λ is 22.1 × 10⁻¹⁶ Ω m² along b, 23.3 at 23° from the normal to the ab plane and 25.3 along [10−1], with a harmonic mean of 23.5."]}, "run_times": {"this_property": ["r²SCAN+rVV10 single point with band energies, 7 runs (12 atoms, 160 k-points): from 15 s (bands at 85 k-points) to 58 s (bands at 1,453 k-points) on 16 vCPUs, summing to 3.9 min.", "BoltzTraP2, band interpolation and Boltzmann transport, 4 runs (12 atoms, 3 bands): from 4 s (557 irreducible k-points) to 10 s (1,453 irreducible k-points) on 4 vCPUs (AMD EPYC), summing to 24 s.", "Together these used 63 vCPU-minutes."]}}